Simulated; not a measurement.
{"formula": "Ba3Au2Al2", "space_group": "Immm", "property": "Mössbauer parameters", "of": {"nucleus": "197Au"}, "method": {"name": "r²SCAN", "program": "dft", "known_error": "Those of linear gold(I) were 11 to 38% too small, and those of square-planar gold(III) up to 1.9 mm/s off, most of all where the measured one is near zero."}, "notes": ["Spin–orbit coupling is left out, which can move the gradients at and beside Au. In our tests it moved some heavy elements' by next to nothing, and Bi's in Bi₂Se₃ by over half.", "The line was fitted to shifts from −1.47 to +2.45 mm/s, so one outside that range may be further off."], "values": {"sites": {"Au": {"isomer_shift_mm_per_s": null, "quadrupole_splitting_mm_per_s": -3.53, "Vzz_1e21_V_per_m2": -32.5, "asymmetry": 0.38, "Vzz_axis": "along a"}}}, "structure": {"cell": {"a": 4.67, "b": 5.218, "c": 18.667}, "sites": [["Ba", "2a", 0, 0, 0], ["Ba", "4j", 0.5, 0, 0.1893], ["Au", "4j", 0.5, 0, 0.3696], ["Al", "4i", 0, 0, 0.4293]], "relaxed_in": "r²SCAN", "starting_structure": "a calculated one from the Alexandria database"}, "ground_state": {"method": "r²SCAN", "program": "dft", "energy_above_hull_meV_per_atom": 80, "magnetic_order": "none"}, "notes_on_the_results": {"notes": ["The parameters are for atoms at rest. Velocities are for the γ ray of 77.3 keV. The splitting has the sign of eQVzz, for the ground level's tabulated quadrupole moment Q of +547 mb (Stone, IAEA, INDC(NDS)-0833, 2021).", "At Au the isomer shift comes out as +5.89 mm/s.", "By Löwdin's projections in the DFT code, Au's d orbitals hold 9.65 electrons, and dxy + dx²−y² − (dxz + dyz)/2 − dz² is +0.06, with z along the axis of Vzz. These counts move charge from anions to cations, so they compare only between sites with like neighbours, and to about 0.03 electron. A positive imbalance makes Vzz more positive, but uneven p orbitals, which aren't counted, often outweigh it.", "The isomer shift is against a source in Pt, from the density at the nucleus by a straight line that is fitted to the measured shifts of 12 sites. It misses those by nearly a fifth of their range, so the shift isn't given as a value."]}, "run_times": {"this_property": ["r²SCAN single point with electric field gradients (7 atoms, 1,944 k-points): 2.1 min on 4 vCPUs (Intel Xeon).", "r²SCAN single point with electric field gradients on a coarser k-mesh as a check (7 atoms, 972 k-points): 34 s on 4 vCPUs (Intel Xeon).", "r²SCAN single point (7 atoms, 392 k-points): 28 s on 4 vCPUs (AMD EPYC).", "Together these used 12 vCPU-minutes."]}}